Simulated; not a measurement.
{"formula": "Pd14AuGe", "space_group": "Amm2", "property": "plasma frequency and Fermi velocity", "method": {"name": "r²SCAN", "program": "The DFT code and BoltzTraP2 26.3.1", "known_error": "In our tests on 28 metals, its plasma frequencies missed the measured ones by 13% in the median and were mostly too high, most of all in the magnets Fe and FeSn, at 1.7 and 2.6 times the measured."}, "notes": ["BoltzTraP2 interpolated the bands from 7568 irreducible k-points. The sums over the Fermi surface are at 300 K, without spin–orbit coupling. The plasma frequency is Drude's, unscreened. All electrons are taken to have one mean free path λ, which isn't calculated. Correlations that make electrons heavier are left out.", "These are the figures of the magnetic order that is given, and can change much with that order."], "caution": "The crystal's structure or ground state is in some doubt; see the notes after the results.", "structure": {"cell": {"a": 9.067, "b": 5.578, "c": 9.546}, "sites": [["Pd", "2a", 0, 0, 0], ["Pd", "2a", 0, 0, 0.5006], ["Pd", "4c", 0.2459, 0, 0.1677], ["Pd", "4c", 0.2543, 0, 0.67], ["Pd", "4d", 0, 0.2488, 0.7507], ["Pd", "4e", 0.5, 0.248, 0.0841], ["Pd", "8f", 0.252, 0.2469, 0.9178], ["Au", "2b", 0.5, 0, 0.3331], ["Ge", "2b", 0.5, 0, 0.836]], "relaxed_in": "r²SCAN", "starting_structure": "a calculated one from the Alexandria database"}, "values": {"plasma_frequency_eV": 3.34, "rms_fermi_velocity_1e5_m_per_s": 2.34, "resistivity_times_mean_free_path_1e-16_ohm_m2": 12.4, "lowest_plasma_frequency_eV": 2.69, "highest_plasma_frequency_eV": 3.68, "resistivity_times_mean_free_path_along_best_axis_1e-16_ohm_m2": 10.4, "resistivity_times_mean_free_path_along_worst_axis_1e-16_ohm_m2": 17.6, "spin_polarisation_of_current_percent": 4}, "ground_state": {"method": "r²SCAN", "program": "dft", "energy_above_hull_meV_per_atom": 60, "magnetic_order": "ferromagnetic", "kind_of_order_is_decided_in_this_method": false}, "notes_on_the_results": {"notes": ["The plasma frequency is 3.68 eV along b, 3.57 along c and 2.69 along a, with a root mean square of 3.34.", "The resistivity times λ is 10.4 × 10⁻¹⁶ Ω m² along b, 11.4 along c and 17.6 along a, with a harmonic mean of 12.4.", "The mean plasma frequency is 2.41 eV for the majority spin and 2.32 eV for the minority spin, which add in squares. In these sums the two spins have 0.21 and 0.98 states per eV and atom, with root-mean-square velocities of 4.01 and 1.79 × 10⁵ m/s. With one relaxation time, the current's spin polarisation is 4%, in favour of the majority spin.", "The remaining notes are on the crystal's structure and ground state.", "The magnetic order is undecided, since the lowest states are too close to rank with confidence. DFT often gives a metal weak moments that the real one lacks, so this one's may not be real."]}, "run_times": {"this_property": ["r²SCAN single point with band energies, 57 runs (16 atoms, 960 k-points, spin-polarised): from 2.0 min to 10 min (both of those: bands at 270 k-points) on 16 vCPUs, summing to 4.3 h.", "BoltzTraP2, band interpolation and Boltzmann transport, 5 runs (16 atoms, 44 bands): from 13 s (172 irreducible k-points) to 62 s (2,712 irreducible k-points) on 4 vCPUs (AMD EPYC), summing to 2.1 min.", "BoltzTraP2, band interpolation and Boltzmann transport (16 atoms, 44 bands, 7,568 irreducible k-points): 3.8 min on 32 vCPUs (AMD EPYC).", "Together these used 72 vCPU-hours."]}}